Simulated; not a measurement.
{"formula": "YbZn11", "space_group": "I4_1/amd", "property": "orbital make-up of the electronic states", "method": {"name": "r²SCAN, with Löwdin's projections of the states", "program": "our DFT code", "known_error": "In our tests on 61 crystals, our DFT code and VASP agreed within 0.05 eV on a centre and 1 point on a share nine times in ten, but another choice of orbitals often changes a share by 10 to 60% of itself, and typically moves a centre by 0.1 eV, or by 0.3 for an early metal's d and 0.7 for a metal's p."}, "notes": ["Our DFT code projects the states on free atoms' orbitals, made orthogonal by Löwdin's method, and our own script averages over energy, so counts and shares are approximate.", "A shell's centre is the mean energy of the middle 80% of its filled states, over all its element's atoms, and its marks are the means around their 10% and 90% points. Its count includes its share of the bonds, so a formally empty shell has one too.", "In our tests against measurement (in arXiv:1505.05245 and arXiv:2007.11150), r²SCAN put the d states of Zn and Cd 1.6 to 3.2 eV too high.", "Energies are from the Fermi level, and states are counted down to −12 eV, or −17 for Yb 5d and Zn 3d. A shell may have gaps between its marks, so its centre is a mean and needn't be a level. Weight in a distant band can pull a mark far out, and the centre too.", "Densities of states are of both spins, and are converged to about 5%, except beside narrow peaks and in dips. Those at the Fermi level are averaged over about 0.1 eV, so beside a steep edge they take in its tail.", "The d shell of Yb is wide enough to take in part of the neighbours' states, so its weight in the filled states and at the Fermi level can be too high.", "These states are calculated without spin–orbit coupling, which would split Yb 4f.", "The remaining notes are on the crystal's structure and ground state.", "r²SCAN binds trivalent Yb too weakly, by about 0.6 eV for each Yb atom beyond its usual error, and divalent YbCl₂ by 0.4, in our tests against measurement. It also puts Yb's filled 4f levels too high, which narrows the gap of a compound of divalent Yb or closes it."], "caution": "Some of these results are doubtful; see the notes after them.", "values": {"filled_shells": {"Yb 5d": {"electrons_per_atom": 3.1, "centre_eV": -3.21, "lower_mark_eV": -8.4, "upper_mark_eV": -0.6}, "Yb 4f": {"electrons_per_atom": 13.8, "centre_eV": -0.34, "lower_mark_eV": -0.4, "upper_mark_eV": -0.3}, "Zn 3d": {"electrons_per_atom": 10.0, "centre_eV": -7.95, "lower_mark_eV": -8.7, "upper_mark_eV": -7.3}}, "states_at_the_fermi_level_per_eV_per_atom": 0.21, "mean_states_per_eV_per_atom_in_ranges_from_the_fermi_level": {"−1.5 to 0 eV": 1.03, "−0.3 to 0 eV": 0.95, "0 to 0.3 eV": 0.2, "0 to 1.5 eV": 0.24}, "shares_at_the_fermi_level_percent": {"Yb 4f": 25, "Yb 5d": 16, "Zn 3d": 2, "the rest": 56}, "states_at_the_fermi_level_per_eV_per_atom_of_its_element": {"Yb 5d": 0.4, "Yb 4f": 0.63, "Zn 3d": 0.004}}, "structure": {"origin_choice": 2, "cell": {"a": 10.46, "c": 6.702}, "sites": [["Yb", "4a", 0, 0.75, 0.125], ["Zn", "4b", 0, 0.25, 0.375], ["Zn", "8d", 0, 0, 0.5], ["Zn", "32i", 0.1212, 0.0447, 0.1777]], "relaxed_in": "r²SCAN", "starting_structure": "a calculated one from the Materials Project"}, "ground_state": {"method": "r²SCAN", "program": "our DFT code", "energy_above_hull_meV_per_atom": 0, "magnetic_order": "none"}, "notes_on_the_results": {"notes": ["Within 1.5 eV of the Fermi level the density of states, per eV and atom and averaged over about 0.1 eV, is highest (5.53) at −0.35 eV. It stays above half of that from −0.42 to −0.23 eV. Within 1.5 eV of the Fermi level it is lowest (0.20) at +0.10 eV.", "The rest of the states lies in shells that aren't named, such as most elements' outer s, or in no orbital, as between the atoms. At the Fermi level it is so large that the named shells are a poor description. Most metals' empty p shells aren't projected on, so their neighbours' counts and shares take in part of that weight.", "The remaining notes are on the crystal's structure and ground state.", "Spin–orbit coupling takes the ground state's density of states at the Fermi level from 0.21 to 0.34 per eV per atom."]}, "run_times": {"this_property": ["Our DFT code, r²SCAN single point with density of states (24 atoms, 7×7×7 k-mesh, 12×12×12 k-mesh for the density of states): 1.7 min on 16 vCPUs (AMD EPYC)."]}}